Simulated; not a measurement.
{"formula": "NaAlVCl6", "space_group": "P-31c", "property": "band gap", "method": {"name": "HSE06, without phonons or spin–orbit coupling", "program": "dft", "known_error": "In our tests on 44 magnetic insulators of 3d metals, HSE06 missed the measured gap, mostly an edge of absorption, by 0.7 eV on average, and was usually too wide."}, "notes": ["Whether the gap is direct is judged in the zone of the magnetic cell, which is twice as large as the crystal's primitive cell and folds its bands.", "Excitations within a partly filled d shell can absorb light far below this gap.", "The remaining notes are on the crystal's structure and ground state.", "r²SCAN+U can choose the wrong magnetic order, or give one to a crystal that really has none."], "structure": {"cell": {"a": 6.246, "c": 12.148}, "sites": [["Na", "2b", 0, 0, 0], ["Al", "2c", "1/3", "2/3", 0.25], ["V", "2d", "2/3", "1/3", 0.25], ["Cl", "12i", 0.0188, 0.3702, 0.1393]], "relaxed_in": "r²SCAN+U (U = 1 eV on V)", "starting_structure": "a calculated one from the Alexandria database"}, "values": {"band_gap_eV": 4.29, "gap_type": "indirect, but nearly direct", "least_direct_gap_eV": 4.31, "sizes_of_the_largest_moments_within_atomic_spheres_μB": {"V": 2.49}}, "ground_state": {"method": "r²SCAN+U", "program": "dft", "energy_above_hull_meV_per_atom": 26, "band_gap_eV": 3.51, "magnetic_order": "antiferromagnetic"}, "run_times": {"this_property": ["HSE06 single point with band energies (36 atoms, 12 k-points, bands at 8 k-points, spin-polarised): 2.8 min on 32 vCPUs (Intel Xeon)."]}}